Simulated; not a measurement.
{"material": "amorphous Al₅₆Si₄₄ oxide", "nominal_atomic_percent": {"Al": 20.59, "O": 63.24, "Si": 16.18}, "how_its_cells_were_made": "The learned potential PET-MAD-S 1.6 cooled 6 melts of about 99 atoms (starting temperature 3700 to 4400 K) at 81 to 97 K/ps, with its pressure corrected to DFT's, to 45% of their starting temperature, and then to 300 K in a few ps. VASP, in r²SCAN+rVV10 without spin, then relaxed each glass's atoms and volume at 0 K. Springs kept the hot anions from pairing. So fast a quench leaves more disorder than a real glass has, and the composition may really crystallise or unmix.", "cell": "Number 1 of 6. One cell's values scatter about the glass's.", "atoms_in_the_cell": {"Al": 20, "O": 62, "Si": 16}, "structure": {"method": "A learned potential's quench, last relaxed in r²SCAN+rVV10 by our DFT code.", "cubic_cell_side_angstrom": 10.603, "positions_angstrom": {"Al": [[3.29, 7.57, 0.21], [9.01, 1.04, 10.42], [4.71, 2.67, 6.83], [8.2, 4.71, 4.07], [8.93, 9.8, 6.35], [1.01, 9.14, 4.47], [4.42, 2.23, 2.74], [9.52, 7.42, 2.6], [5.5, 5.59, 5.97], [3.55, 7.98, 4.78], [1.08, 1.8, 5.45], [3.96, 2.62, 9.88], [3.24, 4.63, 4.58], [1.6, 6.95, 2.8], [6.96, 7.58, 4.87], [6.13, 0.91, 0.83], [1.97, 3.32, 8.04], [3.66, 10.53, 8.13], [6.27, 8.59, 7.67], [8.47, 7.41, 8.63]], "O": [[3.85, 1.02, 6.67], [6.2, 2.05, 7.39], [2.08, 8.24, 5.79], [6.12, 7.71, 3.35], [6.77, 7.77, 9.18], [2.96, 6.92, 9.25], [8.53, 3.57, 6.63], [4.19, 1.5, 4.24], [8.11, 8.77, 7.49], [7.92, 0.61, 3.52], [1.78, 2.8, 9.76], [4.94, 7.64, 0.45], [7.65, 3.53, 9.06], [0.27, 6.87, 1.49], [10.11, 2.26, 4.86], [8.49, 3.46, 2.35], [8.6, 5.83, 7.98], [3.76, 3.12, 8.23], [7.01, 5.71, 4.94], [0.83, 5.61, 9.82], [3.44, 0.79, 9.72], [8.79, 8.95, 2.27], [4.28, 0.88, 1.48], [4.34, 9.52, 5.06], [8.19, 8.96, 4.85], [7.93, 1.28, 1.18], [7.31, 7.36, 0.95], [3.82, 3.95, 2.94], [3.01, 6.24, 1.54], [6.35, 9.86, 0.37], [1.78, 5.52, 3.85], [7.91, 0.92, 9.12], [8.46, 0.85, 6.25], [6.11, 2.2, 2.31], [5.66, 5.46, 1.97], [2.5, 8.35, 3.38], [0.03, 9.41, 6.38], [2.75, 9.21, 0.58], [1.23, 2.12, 7.11], [5.11, 9.68, 8.17], [1.98, 0.28, 4.94], [4.04, 3.9, 0.46], [1.78, 1.08, 1.1], [9.36, 5.06, 0.55], [10.09, 2.51, 0.44], [0.16, 7.65, 3.8], [9.53, 7.52, 9.98], [5.95, 7.51, 6.32], [6.2, 4.87, 7.39], [8.21, 6.17, 2.86], [2.18, 9.68, 8.01], [4.06, 6.27, 4.97], [4.49, 3.97, 5.66], [0.77, 7.38, 7.88], [1.92, 4.99, 7.57], [7.64, 2.89, 4.4], [5.71, 2.0, 10.03], [10.59, 0.51, 9.88], [0.47, 3.88, 2.35], [1.79, 3.34, 4.7], [10.33, 10.26, 3.94], [9.88, 4.88, 4.47]], "Si": [[3.63, 0.34, 5.17], [9.78, 3.79, 1.41], [10.28, 6.3, 0.05], [4.12, 4.98, 1.63], [7.67, 2.04, 2.79], [1.69, 6.22, 8.57], [0.88, 1.69, 10.5], [3.05, 0.15, 0.61], [8.83, 9.89, 3.55], [6.69, 6.69, 2.25], [0.66, 4.3, 3.94], [6.31, 8.3, 0.07], [7.73, 4.51, 7.74], [6.88, 2.1, 8.83], [8.69, 2.3, 5.63], [1.29, 8.71, 7.14]]}}, "density": {"method": "The volume that VASP's r²SCAN+rVV10 gave after the learned potential's quench.", "known_error": "It was 4% from the measured density (root mean square) in 45 oxide glasses and dense films.", "g_per_cm3": 2.76}, "thermal_conductivity": {"method": "Calculated by the harmonic theory of Allen and Feldman, in r²SCAN+rVV10 without spin, by our plane-wave PAW DFT code. That relaxed the cell's atoms again at its volume, to 0.003 eV/Å, and found its force constants by perturbation theory, at 500 eV and Γ. They were interpolated to 4×4×4 wavevectors, with the long-ranged forces of the Born charges. A mode's diffusivity sums its couplings to the others by the heat flux, and we gave that sum's delta function a Gaussian's standard deviation of 1.6 meV, which is four spacings of the lower half of the modes. The modes have Bose–Einstein statistics, and the structure is frozen at every temperature. Anharmonicity, the long free paths of sound waves, any electrons' heat and a film's interfaces are left out.", "known_error": "It usually reads low, and it failed its check on films. For about 55 bulk oxide glasses at room temperature, it gave a median 0.8 of the measured value, and 0.65 to 1.1 for eight in ten. About a quarter of those were measured as diffusivities, which we multiplied by our own heat capacities. For 19 oxide and nitride films the median was 0.8 too, but that range was 0.5 to 1.6, and it predicted the changes between one laboratory's films no better than assuming none. In–Zn and In–Ga–Zn oxides read 0.45 to 0.75, and no oxide of Hf or Zr could be checked. Other temperatures are nearly unchecked, and the cold values can be much lower still, as Si₃N₄'s was at 100 K.", "at_300_k_w_per_m_k": 1.09, "along_x_y_and_z_at_300_k_w_per_m_k": [1.09, 1.14, 1.05], "by_temperature_w_per_m_k": {"100 K": 0.466, "150 K": 0.697, "200 K": 0.869, "250 K": 0.996, "300 K": 1.09, "400 K": 1.22, "500 K": 1.3, "600 K": 1.34}}, "dielectric_response": {"method": "Perturbation theory in r²SCAN+rVV10 by our DFT code, on a shifted 2×2×2 mesh, with the ions' part from the harmonic modes at Γ. One soft mode can dominate that part in a cell.", "known_error": "These weren't themselves checked against measurements. In 356 oxide cells both constants were a median 2% above those of a method in VASP, whose static constant erred by about 25% against measured oxides. That one was 1.6 to 1.8 times too high for five of nine films with much La or Zr, and only 0.4 to 0.6 of the four highest measured constants, those of Nb₂O₅, SrTa₂O₆, LaLuO₃ and a bismuth borate.", "electronic_dielectric_constant": 2.53, "static_dielectric_constant": 6.32, "mean_born_charges_e": {"Al": 2.76, "O": -1.71, "Si": 3.18}}, "run_times": ["r²SCAN+rVV10 relaxation, perturbation theory with a field and Allen–Feldman sums in our DFT code (98 atoms): 317 s on 16 vCPUs (AMD EPYC)."]}